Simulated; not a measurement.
{"molecule": "SiF3(dmae)", "what": "The cross section and rate for the ionisation of (2-dimethylaminoethoxy)trifluorosilane by electrons, with its polarisability, in the gas", "formula": "C4H10F3NOSi", "ligands": {"dmae": "2-dimethylaminoethoxo"}, "about": "Each species is calculated as one molecule in vacuum, in its lowest form found. Molecules are chosen to fill series, and some have never been made.", "series": ["The ions of Si(dmae)X3, in the gas", "The ions of SiF3X, in the gas"], "method": {"structure": "The lowest form found of the neutral, a singlet, from starts that the learned potential OrbMol-v2 proposed. It was relaxed in ωB97X-D3(BJ), in PySCF.", "cross_section": "The binary-encounter-Bethe (BEB) model of Kim and Rudd (Phys. Rev. A 50, 3954), a formula with no fitted constant, on the binding and kinetic energies of Hartree–Fock orbitals from PySCF 2.15.1. Those are in def2-TZVP. The level with the largest share (98%) of the orbital that ωB97X-D3(BJ)'s ion lacks is moved to ωB97M-V's vertical ionisation energy, as is any that lies above that, and the others keep Hartree–Fock's energies, which are often too deep. The rates depend strongly on those levels, so they're rougher than the peak. It's the total over all the ions that a collision gives, but leaves out excitation followed by autoionisation. Orbitals of like energies are listed together. Atoms beyond Ne have that basis uncontracted, and SBKJC core potentials, after Huo and Kim (Chem. Phys. Lett. 319, 576). Ionisation from those cores is left out.", "on_G₀W₀'s_levels": "The same sum, on ωB97X-D3(BJ)'s orbitals in that basis, with their binding energies from PySCF's G₀W₀ (density-fitted, by analytic continuation), and with no level moved. Each estimates a band of the photoelectron spectrum, without spin–orbit coupling, though beyond about 20 eV a real band often breaks up into satellites. Levels that DFT puts deeper than 40 eV only keep DFT's energies, and are marked so. A level's make-up is Löwdin's, in the free atoms' orbitals.", "dipole_and_polarisability": "ωB97M-V without its VV10 term, in PySCF, with all electrons in x2c-TZVPPall and diffuse functions. The polarisability is the electronic part alone, from the dipole in small static fields."}, "checks_against_measurements": ["On 13 measured peak cross sections of main-group molecules (etchants, CO2 and halides of Si, Ga, Ge and Sn), BEB on Hartree–Fock's levels is off by a mean of 1.54 Å² (20.6%), and it misses the limits that were set beforehand (20% in values, 50% in their differences, and 85% of those with the right sign). Its mean signed error is -9.8%, and its largest is 3.71 Å². Its differences between related molecules are 38% off, and 10 of the 11 that are clearly not zero have the right sign. On those 13, BEB on G₀W₀'s levels is off by 22.7%, and misses the limits too. On 7 more (alcohols, oxides of nitrogen and C2H2), which are too few to judge, the two are off by 12.5% and 20.6%, or 16.1% and 19.5% with a rough value for SiMe4.", "The rates, and the cross sections away from the peak, aren't checked.", "On 240 measured photoelectron bands up to 20 eV, of 50 small closed-shell molecules with no metal (matched in order), G₀W₀ is off by a mean of 0.24 eV (1.6%) and at most 1.0 eV, which passes the limit of 3% that was set beforehand. On 58 measured first bands of closed shells, many with heavy atoms, G₀W₀ is off by a mean of 0.15 eV (1.3%) and at most 0.5 eV, which passes the limit of 3% that was set beforehand. Radicals' aren't checked.", "On 16 measured polarisabilities (of hydrides, halides, three metallocenes and OsO4), ωB97M-V is off by a mean of 0.31 Å³ (3.6%), which passes the limit of 6% that was set beforehand, as do its trends. It had no case like this one, so this counts as unchecked."], "vertical_ionisation_energy_eV": {"ωB97M-V": 10.52, "PBE0-D3(BJ)": 10.25, "r²SCAN-D4": 9.95, "B2GP-PLYP-D3(BJ)": 10.57}, "Hartree–Fock_orbitals_[binding_eV,kinetic_eV,electrons]": [[12.1, 48.5, 2, "moved to the ionisation energy"], [12.8, 49.1, 2], [13.4, 49.8, 2], [14.7, 39.8, 4], [15.1, 34.9, 2], [15.7, 43.6, 2], [16.1, 75.5, 4], [16.5, 40.2, 2], [16.7, 72.1, 2], [17.0, 58.5, 2], [17.4, 72.0, 2], [17.7, 57.6, 2], [17.9, 74.6, 2], [18.3, 60.1, 4], [19.0, 48.8, 4], [19.5, 64.4, 2], [19.9, 47.1, 2], [21.3, 62.5, 2], [22.7, 39.8, 2], [25.0, 39.9, 2], [26.9, 36.9, 2], [28.2, 41.2, 2], [34.8, 49.3, 2], [37.4, 66.4, 2], [41.7, 104.3, 2], [43.0, 101.1, 4], [307.1, 436.0, 8], [425.1, 601.9, 2], [559.5, 794.3, 2], [714.6, 1013.3, 6]], "BEB_cross_section_Å²": {"12 eV": 0.135, "15 eV": 0.641, "20 eV": 3.12, "30 eV": 8.75, "50 eV": 14.6, "70 eV": 16.7, "100 eV": 17.3, "200 eV": 14.9, "500 eV": 9.31, "1000 eV": 5.79}, "its_peak": {"eV": 96, "Å²": 17.3}, "BEB_rate_coefficient_for_Maxwellian_electrons_m³_per_s": {"kT = 2 eV": {"value": 1.2e-16, "with_the_methods'_highest_and_lowest_ionisation_energies": [1.1e-16, 1.4e-16]}, "kT = 3 eV": {"value": 1.3e-15, "with_the_methods'_highest_and_lowest_ionisation_energies": [1.3e-15, 1.5e-15]}, "kT = 5 eV": {"value": 1.2e-14, "with_the_methods'_highest_and_lowest_ionisation_energies": [1.2e-14, 1.3e-14]}, "kT = 10 eV": {"value": 8.4e-14, "with_the_methods'_highest_and_lowest_ionisation_energies": [8.4e-14, 8.6e-14]}}, "on_G₀W₀'s_levels": {"G₀W₀_levels_[binding_eV,kinetic_eV,electrons,make-up]": [[10.9, 53.9, 2, "43% N 2p, 21% O 2p"], [11.5, 54.9, 2, "52% O 2p"], [12.1, 57.8, 2, "45% O 2p, 27% C 2p"], [13.8, 39.7, 2, "46% C 2p, 29% H 1s"], [13.9, 78.3, 2, "78% F 2p"], [13.9, 87.5, 2, "94% F 2p"], [14.0, 44.7, 2, "42% C 2p, 24% H 1s"], [14.3, 38.8, 2, "48% C 2p, 30% H 1s"], [14.9, 71.6, 4, "70% F 2p"], [15.1, 62.5, 2, "58% F 2p, 22% C 2p"], [15.4, 70.2, 2, "71% F 2p"], [15.5, 46.2, 2, "39% C 2p, 21% F 2p"], [15.9, 59.7, 4, "55% F 2p, 24% C 2p"], [16.6, 52.7, 4, "38% F 2p, 27% C 2p"], [17.1, 62.4, 2, "60% F 2p"], [17.3, 49.7, 2, "31% C 2p, 28% F 2p"], [17.7, 32.5, 2, "49% C 2p, 20% H 1s"], [18.1, 39.8, 2, "36% C 2p, 21% F 2p"], [19.0, 53.5, 2, "39% F 2p"], [20.5, 40.9, 2, "29% H 1s, 23% C 2p"], [22.4, 41.0, 2, "32% C 2s, 25% H 1s"], [24.0, 37.9, 2, "46% C 2s, 29% H 1s"], [24.8, 42.7, 2, "47% C 2s"], [29.8, 52.0, 2, "39% N 2s, 21% C 2s"], [31.9, 64.9, 2, "53% O 2s"], [35.9, 105.0, 2, "88% F 2s"], [36.9, 100.7, 4, "84% F 2s"], [281.1, 435.5, 8, "99% C 1s", "DFT's"], [393.9, 601.4, 2, "100% N 1s", "DFT's"], [523.1, 793.8, 2, "100% O 1s", "DFT's"], [672.8, 1012.8, 6, "100% F 1s", "DFT's"]], "BEB_cross_section_Å²": {"12 eV": 0.115, "15 eV": 0.96, "20 eV": 4.46, "30 eV": 10.9, "50 eV": 17.3, "70 eV": 19.4, "100 eV": 19.8, "200 eV": 16.9, "500 eV": 10.5, "1000 eV": 6.49}, "its_peak": {"eV": 91, "Å²": 19.9}, "BEB_rate_coefficient_for_Maxwellian_electrons_m³_per_s": {"kT = 2 eV": 1.6e-16, "kT = 3 eV": 1.8e-15, "kT = 5 eV": 1.6e-14, "kT = 10 eV": 1e-13}, "agreement": "Its first level, at 10.91 eV, is 4% above ωB97M-V's vertical ionisation energy. Its peak is 15% above that on Hartree–Fock's levels, and its rate at kT = 3 eV is 37% above theirs."}, "in_ωB97M-V": {"dipole_moment_D": 6.7, "mean_polarisability_Å³": 12.1}, "atoms_in_ωB97X-D3(BJ)_Å": "Si 0.000 0.000 0.000; F 0.819 0.668 -1.213; F 0.560 0.968 1.153; F 0.686 -1.450 -0.016; O -1.486 0.146 -0.688; C -2.641 -0.516 -0.228; C -2.243 -1.489 0.877; N -1.189 -0.820 1.651; C -1.748 0.276 2.465; C -0.462 -1.755 2.521; H -3.370 0.230 0.134; H -3.110 -1.056 -1.067; H -1.803 -2.396 0.437; H -3.100 -1.783 1.508; H -2.538 -0.105 3.136; H -0.946 0.725 3.061; H -2.166 1.058 1.817; H -0.092 -2.600 1.929; H 0.397 -1.235 2.966; H -1.118 -2.129 3.328", "run_times": ["ωB97X-D3(BJ) relaxations of a neutral species, with its vibrations, and its single points in four functionals and with spin–orbit coupling, and its ions at that structure, its Hartree–Fock orbitals and its dipole in small fields, in PySCF (20 atoms): 1,056 s on 8 vCPUs (AMD EPYC).", "ωB97X-D3(BJ) single points of a neutral and its cation, with the neutral's Hartree–Fock orbitals and G0W0 levels, in PySCF (20 atoms): 109 s on 8 vCPUs (AMD EPYC)."]}